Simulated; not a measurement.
{"formula": "RbBe2RhF8", "space_group": "R-3m", "property": "band gap", "method": {"name": "HSE06, without phonons or spin–orbit coupling, but for the values that name the coupling", "program": "dft", "known_error": "In our tests on 13 compounds of Ru, Rh or Os without moments, to which it gave under 2.3 eV, HSE06's gap was always wider than the measured one, by 0.35 eV on average."}, "notes": ["If this gap lies between the filled and the empty d levels of Rh, excitations within that shell can absorb light far below it.", "Coordinates of k are in the reciprocal axes of the conventional cell."], "values": {"band_gap_eV": 4.55, "gap_type": "direct", "valence_top_at": "zone-boundary point k = (0.5, 0, 0.5)", "conduction_bottom_at": "zone-boundary point k = (0.5, 0, 0.5)", "least_direct_gap_eV": 4.55, "band_gap_with_spin_orbit_eV": 4.47}, "structure": {"cell": {"a": 5.208, "c": 23.278}, "sites": [["Rb", "3a", 0, 0, 0], ["Be", "6c", 0, 0, 0.2427], ["Rh", "3b", 0, 0, 0.5], ["F", "6c", 0, 0, 0.306], ["F", "18h", 0.1627, 0.8373, 0.2193]], "relaxed_in": "r²SCAN", "starting_structure": "a calculated one from the Alexandria database"}, "ground_state": {"method": "r²SCAN", "program": "dft", "energy_above_hull_meV_per_atom": 80, "band_gap_eV": 2.61, "magnetic_order": "none"}, "notes_on_the_results": {"notes": ["The gap with spin–orbit coupling is HSE06's, less the 0.08 eV that the coupling takes from the gap in r²SCAN on this structure."]}, "run_times": {"this_property": ["HSE06 single point with band energies (12 atoms, 49 k-points, bands at 3 k-points): 66 s on 16 vCPUs (Intel Xeon).", "r²SCAN+SOC single point with band energies (12 atoms, 49 k-points, with a search for the band edges over many further k-points): 9 s on 16 vCPUs (Intel Xeon).", "Together these used 20 vCPU-minutes.", "Of these, the runs added for a study of the band edges with spin–orbit coupling (methods run: r²SCAN+SOC) used 2.4 vCPU-minutes.", "A calculation may also rest on runs that weren't added for it."]}}